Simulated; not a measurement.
{"formula": "Ag3F8", "space_group": "P2_1/c", "property": "surface energy and band edges", "of": {"face": "(1 0 -1)", "termination": "half a plane of Ag, with AgF3 at 1.06 Å beneath it as cut"}, "method": {"name": "r²SCAN on a slab", "program": "dft", "known_error": "Magnets with a gap are untested, and on ten faces of other crystals ionisation energies were on average 0.8 eV too low in r²SCAN and 0.4 eV off in HSE06, and up to 1.7 and 1.1 too low."}, "notes": ["The slab was started in the crystal's magnetic order, and no other was tried at the face.", "The band edges are the crystal's own, and leave out the face's states in the gap.", "The moments are sizes, for each element's outermost atoms, however deep those lie. Each is within a sphere whose radius is about 0.4 of its atom's shortest bond, so a change in that bond at the face changes the value by that alone.", "The cut leaves half of one plane on each side, and a face that ends in a whole plane can have very different values.", "The slab's atoms weren't shaken in DFT, so any distortion that orders the orbitals at the face may have been missed. In our tests with a U on six faces whose ions have a choice of orbitals, shaking lowered two surface energies, by 12 and 23%.", "The slab is bare and stoichiometric. A learned potential (PET-OMat) chose its cut and starting positions, from which r²SCAN relaxed it, with its middle held. A reconstruction may have been missed.", "The remaining notes are on the crystal's structure and ground state.", "r²SCAN can choose the wrong magnetic order, or give one to a crystal that really has none."], "caution": "Some of these results are doubtful; see the notes after them.", "structure": {"cell": {"a": 4.952, "b": 11.155, "c": 6.961, "beta": 128.99}, "sites": [["Ag", "2a", 0, 0, 0], ["Ag", "4e", 0.2506, 0.1855, 0.5218], ["F", "4e", 0.0522, 0.7183, 0.7695], ["F", "4e", 0.0894, 0.0347, 0.3373], ["F", "4e", 0.4173, 0.1679, 0.208], ["F", "4e", 0.4621, 0.5928, 0.6711]], "relaxed_in": "r²SCAN", "starting_structure": "a measured one from the Crystallography Open Database", "slab": {"atoms": 220, "thickness_A": 24.6, "surface_cell": {"a": 10.88, "b": 11.16, "gamma": 90.0}}}, "values": {"surface_energy_J_per_m2": 0.32, "ionisation_energy_eV": 8.34, "electron_affinity_eV": 7.51, "gap_at_face_eV": 0.42, "filled_surface_states_above_valence_top_eV": 0.26, "empty_surface_states_below_conduction_bottom_eV": 0.15, "tensile_surface_stress_averaged_over_directions_N_per_m": -0.2, "outer_atoms_move_out_from_slab_middle_A": {"Ag": -1.05}, "moment_within_spheres_of_topmost_atoms_μB": {"Ag": 0.52}, "their_moment_within_spheres_in_the_crystal_μB": {"Ag": 0.54}}, "ground_state": {"method": "r²SCAN", "program": "dft", "energy_above_hull_meV_per_atom": 0, "magnetic_order": "antiferromagnetic", "kind_of_order_is_decided_in_this_method": false}, "notes_on_the_results": {"notes": ["Relaxing moves Ag atoms by up to 1.1 Å, so the values are of a face that has rearranged, and may no longer end as it was cut.", "HSE06 wasn't run on this slab, and so gives no band edges, but it gives the crystal a gap of 2.49 eV.", "The cut breaks 4.9 Ag–F (2.07 to 2.47 Å) bonds per nm², besides 3.3 Ag–F (2.69 Å) contacts, for the two new faces together.", "Another cut of this face gives 0.24 J/m².", "The remaining notes are on the crystal's structure and ground state.", "The magnetic order is undecided, since the lowest states are too close to rank with confidence.", "The gap depends on the order: in r²SCAN and on the same k-points, another state, with a net moment of 1.0 μB per formula unit, has a gap that is 0.11 eV narrower.", "Without a U, the gap in r²SCAN of a compound with moments on an open d shell can be several times too narrow."]}, "run_times": {"this_property": ["The learned potential PET-OMat, first guess at the structure, which DFT may not use (44 atoms): 13 s on 4 vCPUs (AMD EPYC).", "The learned potential PET-OMat, screening and relaxations of candidate slabs, 5 runs: from 10 s (at most 96 atoms) to 14 min (at most 194 atoms, 10 faces) on 16 vCPUs, summing to 23 min.", "r²SCAN relaxation in a fixed cell, 5 runs (spin-polarised, cell with vacuum): from 5.8 min (88 atoms, 15 k-points, 8 steps) to 25 min (132 atoms, 15 k-points, 17 steps) on 16 vCPUs (AMD EPYC), summing to 54 min.", "r²SCAN relaxation in a fixed cell, 3 runs (220 atoms, 6 k-points, spin-polarised, cell with vacuum): from 7.4 min (5 steps) to 11 min (9 steps) on 32 vCPUs (AMD EPYC), summing to 28 min.", "r²SCAN single point, 11 runs (spin-polarised): from 43 s (44 atoms, 63 k-points) to 15 min (220 atoms, 9 k-points, cell with vacuum) on 16 vCPUs (AMD EPYC), summing to 49 min.", "r²SCAN single point (220 atoms, 9 k-points, spin-polarised, cell with vacuum): 6.9 min on 32 vCPUs (AMD EPYC).", "r²SCAN single point with band energies (220 atoms, 9 k-points, bands at 14 k-points, spin-polarised, cell with vacuum): 16 min on 32 vCPUs (AMD EPYC).", "r²SCAN single point with band energies, 5 runs (spin-polarised): from 17 s (44 atoms, 12 k-points, bands at 1 k-point) to 24 min (220 atoms, 9 k-points, bands at 14 k-points, cell with vacuum) on 16 vCPUs (AMD EPYC), summing to 54 min.", "HSE06 single point with band energies (44 atoms, 12 k-points, bands at 3 k-points, spin-polarised): 2.2 min on 32 vCPUs (AMD EPYC).", "HSE06 single point (88 atoms, 8 k-points, spin-polarised, cell with vacuum): 23 min on 16 vCPUs (AMD EPYC).", "Together these used 83 vCPU-hours.", "These runs were for 4 cuts of its faces together."]}}